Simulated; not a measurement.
{"property": "binding energies and charge levels of a defect pair", "host": "zinc-blende GaAs", "formula": "GaAs", "space_group": "F-43m", "defect": "Si on a site of As next to a vacancy of As", "symbol": "Si_As–v_As", "method": "The defects' values and the gaps are calculated by DFT, and not measured. The main ones are the hybrid HSE06's, with r²SCAN's beside them where those were obtained. The program is the DFT code, a plane-wave PAW code, at 420 eV, with one mean-value k-point in each supercell. In every functional the cell is held at r²SCAN's lattice, and the host's sites and the distances between them are r²SCAN's. At each charge r²SCAN relaxed many starts in the small cell (sites, bonds made or broken, spins and random moves), and the best of those in the main cell. HSE06 then relaxed the best few at the charges that might be stable, with further starts where a carrier might settle on one atom. In the main cell the lowest states' energies add r²SCAN's change from that k-point to a 2×2×2 mesh. Charged cells have Kumagai and Oba's correction (Phys. Rev. B 89, 195205), by our own code, with the static permittivity. Band edges are the perfect crystal's in the same functional, a hybrid's from a coarse mesh plus r²SCAN's change to a fine one, and they aren't shifted to the measured gap. As a check of the size, r²SCAN's lowest structures were relaxed again in the large cell. There is no spin–orbit coupling, dispersion term or vibrational energy. Each run's spin is collinear and fixed. Open shells with no net spin were tried only on dangling bonds in a covalent crystal, or where some moments had turned over by themselves. Holes on separate anions were mostly tried only with parallel spins, so their net spin is undecided.", "known_error": "Against 60 measured levels of pairs, most of them in Si and none a deep one in an oxide, this method's HSE06 missed by 0.09 eV on average and by at most 0.42, so close levels or spins may be in the wrong order, and 14 of the 60 came out metastable or at or beyond a band's edge. Against 18 measured binding energies HSE06 missed by 0.21 eV on average and by at most 0.74, nearly always binding too strongly. Other functionals' values weren't checked against measurements. Levels in wide-gap oxides and nitrides are probably less sure, since they move with the share of exact exchange. The large cell moved about 95% of r²SCAN's levels and bindings by 0.09 eV or less, though it tends to move a layered host's further. Searching 61 defects again, with three times the random moves, found a lower state in HSE06 for 5 of them, by 0.2 to 0.5 eV, and at 7 of 183 stable charges.", "definitions": "The two parts are nearest neighbours of their kinds of site, and an interstitial lies beside its partner or on an atom beside it. A binding energy is the separate parts' energy less the pair's, so it's positive where they attract. At a fixed charge the parts share it in the cheapest way that their counted states allow, which may leave a hole (h⁺) or an electron (e⁻) to the crystal. At a given Fermi level each has its own stable charge, and electrons come and go at that level. A neutral defect is the lowest of its neutral state and its charged ones with their carriers given to the crystal, at the band's edge or self-trapped. Each charge has the lowest sites, shape and spin that were found for it, so a level may join states on unlike sites. Levels are thermodynamic. Stable charges, structures and unlabelled values are HSE06's. A level at or just beyond an edge is of a localised state, and may lie inside the real gap, above all where HSE06's is too narrow. Another functional's values are for the same charges, from its own valence band, and may lie outside its own gap. They're left out where no such state was obtained in it, or its lowest isn't counted. A state isn't counted if a carrier has over 30% of its weight spread on the far half of the atoms, so shallow, hydrogen-like levels are missing, and such a donor or acceptor shows as charged across the gap. Nor is one in which the host breaks down at an extreme charge, by joining its anions with more holes than the parts bring or by further atoms leaving their sites, though most that have a milder charge's shape do count, as do most pairs with v_O at +2. Such states weren't searched in full. A state's energy is its cell's less the perfect cell's, with its electrons exchanged at the valence band's top and no reservoir for its atoms. Its nearest atoms are in Å from its middle. An atom's moment is the spin in its share of the cell, which can be a neighbour's dangling bond's. A small v is a vacancy.", "notes_with_values_in_HSE06_unless_they_name_another_method": ["Some of these results are doubtful; see the notes after them."], "band_gap_eV": {"HSE06": 1.35, "r2SCAN": 0.96}, "binding_energies": {"at_fixed_charge": [{"reaction": "Si_As(-1) + v_As(+3) → Si_As–v_As(+2)", "binding_eV": {"HSE06": 0.85, "r2SCAN": 0.82, "r2SCAN_in_the_large_cell": 0.8}}, {"reaction": "Si_As(-1) + v_As(+1) → Si_As–v_As(0)", "binding_eV": {"HSE06": 0.41, "r2SCAN": 0.4, "r2SCAN_in_the_large_cell": 0.4}}, {"reaction": "Si_As(-1) + v_As(-1) → Si_As–v_As(-2)", "binding_eV": {"HSE06": -0.12, "r2SCAN": -0.13, "r2SCAN_in_the_large_cell": -0.11}}], "by_fermi_level_in_HSE06": [{"fermi_level": "the valence band's top", "reaction": "Si_As(-1) + v_As(+3) → Si_As–v_As(+2)", "binding_eV": {"HSE06": 0.85}}, {"fermi_level": "mid-gap", "reaction": "Si_As(-1) + v_As(+1) → Si_As–v_As(0)", "binding_eV": {"HSE06": 0.41}}, {"fermi_level": "the conduction band's bottom", "reaction": "Si_As(-1) + v_As(-1) → Si_As–v_As(-2)", "binding_eV": {"HSE06": -0.12}}], "between_neutral_defects_in_HSE06": {"binding_eV": {"HSE06": 1.36}, "with_their_carriers_in_the_crystal": ["Si_As(-1)"]}}, "stable_charges_in_HSE06": [2, 0, -2], "charge_transition_levels": [{"transition": "(+2/0)", "above_valence_band_eV": {"HSE06": 0.29, "r2SCAN": 0.05, "r2SCAN_in_the_large_cell": 0.05}, "below_conduction_band_in_HSE06_eV": 1.06}, {"transition": "(0/-2)", "above_valence_band_eV": {"HSE06": 1.04, "r2SCAN": 0.82, "r2SCAN_in_the_large_cell": 0.8}, "below_conduction_band_in_HSE06_eV": 0.31}], "levels_of_metastable_charges_between": [{"transition": "(+2/+1)", "above_valence_band_eV": {"HSE06": 0.46, "r2SCAN": 0.18}, "below_conduction_band_in_HSE06_eV": 0.89}, {"transition": "(+1/0)", "above_valence_band_eV": {"HSE06": 0.11, "r2SCAN": -0.08}, "below_conduction_band_in_HSE06_eV": 1.24}, {"transition": "(0/-1)", "above_valence_band_eV": {"HSE06": 1.15, "r2SCAN": 0.88}, "below_conduction_band_in_HSE06_eV": 0.2}, {"transition": "(-1/-2)", "above_valence_band_eV": {"HSE06": 0.93, "r2SCAN": 0.76}, "below_conduction_band_in_HSE06_eV": 0.41}], "parts_alone": {"Si_As": {"stable_charges_in_HSE06": [-1], "charge_transition_levels": []}, "v_As": {"stable_charges_in_HSE06": [3, 1, -1], "charge_transition_levels": [{"transition": "(+3/+1)", "above_valence_band_eV": {"HSE06": 0.07, "r2SCAN": -0.16, "r2SCAN_in_the_large_cell": -0.15}, "below_conduction_band_in_HSE06_eV": 1.28}, {"transition": "(+1/-1)", "above_valence_band_eV": {"HSE06": 0.78, "r2SCAN": 0.56, "r2SCAN_in_the_large_cell": 0.55}, "below_conduction_band_in_HSE06_eV": 0.57}], "levels_of_metastable_charges_between": [{"transition": "(+3/+2)", "above_valence_band_eV": {"HSE06": 0.24, "r2SCAN": -0.03, "r2SCAN_in_the_large_cell": -0.03}, "below_conduction_band_in_HSE06_eV": 1.11}, {"transition": "(+1/0)", "above_valence_band_eV": {"HSE06": 0.95, "r2SCAN": 0.68, "r2SCAN_in_the_large_cell": 0.68}, "below_conduction_band_in_HSE06_eV": 0.4}, {"transition": "(0/-1)", "above_valence_band_eV": {"HSE06": 0.61, "r2SCAN": 0.43, "r2SCAN_in_the_large_cell": 0.41}, "below_conduction_band_in_HSE06_eV": 0.74}]}}, "states": [{"method": "HSE06, with r²SCAN's change to the finer mesh in its energy", "charge": 2, "stable_for_fermi_levels_eV": [0.0, 0.29], "net_spin_μB": 0, "structure": "One Si lies on a 4-fold site of As, with 4 Ga at 2.33 to 2.42 Å. A 4-fold site of As is empty, 4.03 Å from the Si.", "energy_eV": {"HSE06": 9082.097}, "of_which_Kumagai_Oba_correction_eV": 0.163, "nearest_atoms": ["Si 1.42 -0.04 -1.43", "Ga 0.31 1.69 -0.31", "Ga 0.03 -1.33 -2.84", "Ga 2.84 -1.33 -0.03", "Ga 2.79 1.42 -2.79", "Ga -3.15 1.77 3.15", "Ga -3.14 -1.70 -0.32", "Ga 0.32 -1.70 3.14"]}, {"method": "HSE06, with r²SCAN's change to the finer mesh in its energy", "charge": 1, "stable_for_fermi_levels_eV": null, "net_spin_μB": 1, "structure": "One Si lies on a 4-fold site of As, with 4 Ga at 2.35 to 2.42 Å. A 4-fold site of As is empty, 4.00 Å from the Si. Its largest moments, in μB, are 0.40 on Ga and 0.10 on Ga.", "energy_eV": {"HSE06": 9082.554}, "of_which_Kumagai_Oba_correction_eV": -0.003}, {"method": "HSE06, with r²SCAN's change to the finer mesh in its energy", "charge": 0, "stable_for_fermi_levels_eV": [0.29, 1.04], "net_spin_μB": 0, "structure": "One Si lies on a 4-fold site of As, with 4 Ga at 2.35 to 2.41 Å. A 4-fold site of As is empty, 4.02 Å from the Si.", "energy_eV": {"HSE06": 9082.667}, "of_which_Kumagai_Oba_correction_eV": 0, "nearest_atoms": ["Si 1.42 -0.03 -1.42", "Ga -2.76 1.07 2.46", "Ga -2.77 -1.05 0.33", "Ga 0.23 1.61 -0.25", "Ga -0.01 -1.36 -2.77", "Ga 2.83 -1.33 -0.02", "Ga 2.78 1.43 -2.78", "Ga 0.25 -1.66 3.09"], "next_state_found": {"method": "HSE06, with r²SCAN's change to the finer mesh in its energy", "higher_by_eV": {"HSE06": 0.1}, "net_spin_μB": 0, "structure": "One Si lies on a 4-fold site of As, with 4 Ga at 2.38 to 2.46 Å. A 4-fold site of As is empty, 3.78 Å from the Si."}}, {"method": "HSE06, with r²SCAN's change to the finer mesh in its energy", "charge": -1, "stable_for_fermi_levels_eV": null, "net_spin_μB": 1, "structure": "One Si lies on a 4-fold site of As, with 4 Ga at 2.35 to 2.41 Å. A 4-fold site of As is empty, 4.03 Å from the Si. Of the host's other atoms, these have drawn together: Ga–Ga from 4.01 to 2.89 Å. Its largest moments, in μB, are 0.41 on Ga.", "energy_eV": {"HSE06": 9083.819}, "of_which_Kumagai_Oba_correction_eV": 0.167}, {"method": "HSE06, with r²SCAN's change to the finer mesh in its energy", "charge": -2, "stable_for_fermi_levels_eV": [1.04, 1.35], "net_spin_μB": 0, "structure": "One Si lies 0.34 Å from a 4-fold site of As, with 4 Ga at 2.39 to 2.51 Å. A 4-fold site of As is empty, 3.68 Å from the Si. Of the host's other atoms, these have drawn together: Ga–Ga from 4.01 to 2.77 Å and Ga–Ga from 4.01 to 2.83 Å.", "energy_eV": {"HSE06": 9084.754}, "of_which_Kumagai_Oba_correction_eV": 0.499, "nearest_atoms": ["Si -0.03 -1.30 -1.30", "Ga -1.47 2.21 2.19", "Ga 1.57 2.26 0.32", "Ga 1.57 0.30 2.28", "Ga -1.39 0.20 0.19", "Ga 1.39 -0.14 -2.83", "Ga 1.39 -2.83 -0.14", "Ga -1.34 -2.76 -2.75"], "next_state_found": {"method": "HSE06, with r²SCAN's change to the finer mesh in its energy", "higher_by_eV": {"HSE06": 0.14}, "net_spin_μB": 0, "structure": "One Si lies on a 4-fold site of As, with 4 Ga at 2.37 to 2.40 Å. A 4-fold site of As is empty, 4.00 Å from the Si. Of the host's other atoms, these have drawn together: Ga–Ga from 4.01 to 2.80 Å and Ga–Ga from 4.01 to 2.79 Å."}}, {"method": "HSE06, with r²SCAN's change to the finer mesh in its energy", "charge": -3, "stable_for_fermi_levels_eV": null, "net_spin_μB": 1, "structure": "One Si lies 0.34 Å from a 4-fold site of As, with 4 Ga at 2.39 to 2.51 Å. A 4-fold site of As is empty, 3.67 Å from the Si. Of the host's other atoms, these have drawn together: Ga–Ga from 4.01 to 2.87 Å and Ga–Ga from 4.01 to 2.74 Å. Its largest moments, in μB, are 0.20 on Ga and 0.16 on Ga.", "energy_eV": {"HSE06": 9086.502}, "of_which_Kumagai_Oba_correction_eV": 0.984}], "search": {"charges_tried": [-4, -3, -2, -1, 0, 1, 2, 3, 4], "r2SCAN_relaxations_in_the_small_cell": 410, "r2SCAN_relaxations_in_the_main_cell": 86, "HSE06_relaxations": 23}, "host_crystal": {"lattice": "relaxed in r²SCAN", "primitive_cell_Å": ["2.8335 -2.8335 0.0000", "-2.8335 0.0000 -2.8333", "2.8335 2.8335 0.0000"], "atoms_Å": ["Ga 0.0000 0.0000 0.0000", "As 1.4167 -1.4167 -1.4167"], "static_permittivity_in_r2SCAN_xx_yy_zz": [13.6, 13.6, 13.6], "supercells": {"small": {"atoms": 64, "nearest_image_Å": 11.3}, "main": {"atoms": 216, "nearest_image_Å": 17.0, "matrix": [[3, 6, 3], [3, 0, 3], [3, 0, -3]], "k_point": [0.23, -0.23, -0.25]}, "large": {"atoms": 440, "nearest_image_Å": 23.7}}}, "notes_on_the_results": {"notes_with_values_in_HSE06_unless_they_name_another_method": ["In r²SCAN, at some Fermi levels, the atoms of v_As are lower as another defect of charge -3, which isn't counted. There: One Ga lies on a 4-fold site of As, with 3 Ga at 2.39 to 2.40 Å. A 4-fold site of Ga is empty, 2.54 Å from the Ga."]}, "run_times": ["search of many r²SCAN relaxations, four at a time, in the small cell, 14 runs (63 to 64 atoms): 625 to 2,379 s each on 16 vCPUs (AMD EPYC).", "r²SCAN relaxation, in the main cell: 72 s on 32 vCPUs (AMD EPYC).", "r²SCAN relaxation, in the main cell, 87 runs: 7 to 23 s each on one H100.", "HSE06 band edges, in the primitive cell (2 atoms): 15 s on 32 vCPUs (AMD EPYC).", "r²SCAN band edges, in the primitive cell, 2 runs (2 atoms): 6 to 25 s each on 32 vCPUs (AMD EPYC).", "HSE06 relaxation, in the main cell, 24 runs: 16 to 68 s each on one H100.", "r²SCAN single point, in the main cell on 2×2×2 k-points: 273 s on 32 vCPUs (AMD EPYC).", "r²SCAN single point, in the main cell on 2×2×2 k-points, 28 runs: 10 to 21 s each on one H100.", "r²SCAN single point, in the main cell, 12 runs: 5 to 9 s each on one H100.", "r²SCAN relaxation, in the large cell, 4 runs: 14 to 21 s each on one H100."]}